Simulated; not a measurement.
{"title": "Infrared bands before and after a step. Next cycle's ligand exchange, on α-cristobalite SiO₂(101) with 4.9 single silanols per nm²: first YCp₃ binds at O–H and loses Cp as CpH; then H₂O replaces the grafted group's Cp with OH, releasing CpH (twice); and in this step HfCl₄ binds at the grafted group's O–H and loses Cl as HCl", "sort": "next cycle's ligand exchange", "process": "Steps of this sort occur in a precursor's half-cycle of atomic layer deposition. These molecules and this surface are one of many combinations that were calculated for comparison, and need not be a working process.", "notation": "A star marks what is bound to the surface. The atoms before a grafted atom count the surface's hydrogens that its ligands have taken, and it may be bonded to more. Cp is cyclopentadienyl.", "surface": "α-cristobalite SiO₂(101) with 4.9 single silanols per nm², carrying the product of O–H* + YCp₃ → O–Y(C₅H₅)₂* + CpH, and then of O–Y(C₅H₅)₂* + H₂O → O–Y(C₅H₅)(OH)* + CpH, and then of O–Y(C₅H₅)(OH)* + H₂O → O–Y(OH)₂* + CpH. Its Y atom is bonded to three O and one OH of the face's own", "molecules": ["YCp₃, tris(cyclopentadienyl)yttrium", "H₂O, water", "HfCl₄, hafnium tetrachloride", "HCl, hydrogen chloride"], "series": [{"series": "on α-cristobalite SiO₂(101) with 4.9 single silanols per nm²: first YCp₃ binds at O–H and loses Cp as CpH; then H₂O replaces the grafted group's Cp with OH, releasing CpH (twice); and in this step MCl₄ binds at the grafted group's O–H and loses Cl as HCl", "what_changes": "the central atom M", "here": "Hf"}, {"series": "on α-cristobalite SiO₂(101) with 4.9 single silanols per nm²: first YCp₃ binds at O–H and loses Cp as CpH; then H₂O replaces the grafted group's Cp with OH, releasing CpH (twice); and in this step HfL₄ binds at the grafted group's O–H and loses L as HL", "what_changes": "the ligand L", "here": "Cl"}, {"series": "on α-cristobalite SiO₂(101) with 4.9 single silanols per nm², at a grafted M–OH: HfCl₄ binds at O–H and loses Cl as HCl", "what_changes": "the hydroxide or amide that is grafted beneath", "here": "Y(OH)₂"}], "method": {"structures": "The slab was cut from the bulk crystal, with two sheets of tetrahedra. Its lowest layers are held at the bulk's places, and their cut bonds are capped with H. Its top was annealed with the learned potential PET-MAD-S 1.6, and r²SCAN+rVV10 then chose among several forms. The cell has r²SCAN+rVV10's own lattice constants. A learned potential (or in a few steps a rule) proposed the step's product, and r²SCAN+rVV10 in our DFT code relaxed it and the surface before the step. Lower forms may exist. The periodic cell is 12.86 by 12.86 Å at 99°, with about 10 Å of vacuum along z. For this record each method relaxed all but the 40 held atoms again, in that same cell, by our quasi-Newton optimiser on VASP's forces, to 0.015 eV/Å unless a doubt says otherwise.", "dft": "Plane-wave PAW DFT in VASP 6.6.1, with a cutoff of 520 eV, the Γ point alone, Gaussian smearing of 0.01 eV, a dipole correction, and no spin unless a note says so. A value is r²SCAN+rVV10's unless it names another method.", "vibrations": "Each method's force constants are from central differences of its forces, at ±0.03 Å, or ±0.015 Å for an H on C, N, O, F or another H. Only the atoms whose positions are listed move: the added and the reacting groups, some other groups whose bond to H the step stretches, shortens or turns, and some of the atoms that hold them. The others are held in place, and atoms that a translation of the slab relates share their constants.", "bands": "A band gathers nearby modes with one assignment, and gives their summed intensity and their mean wavenumber, weighted by the intensities of r²SCAN+rVV10's modes. Another method's modes, and those with every moving H replaced by D, are matched by overlap, and left out where that is poor. Modes under 300 cm⁻¹ aren't given, nor the slab's own, nor most that are dark because like groups move out of phase. A band's coupling is the kinetic energy that the held neighbours would have as free masses, as a share of its own. It's stated from 4%, where the band is less sure, and the band is left out from 8%, or from 30% for a ligand's own motion. Some that are given still lie among the slab's own phonons, and would mix with them.", "assignments": "Our code makes the assignments, by each bond's share of the potential energy and the bends' kinetic energies. Shares are rough for bends, and for bonds in a ring or a bridge, so a name with a share under half is unsure too. “On” lists a group's bonded neighbours, and a dash says nothing of a bond's order. Symmetric and antisymmetric compare a bridge's bonds to like atoms, and otherwise the like bonds of the atom that is named first. A skeletal bend changes the directions of the named atom's bonds to heavy atoms. Its share is scaled down above 1100 cm⁻¹, where such motion is mostly recoil. A group is called hydrogen-bonded if its H points towards a C, N, O or F within 2.2 Å, and weakly so within 2.6 Å. Those limits are 2.3 and 2.9 Å for a heavier chalcogen or halogen, and 1.8 and 2.05 Å for a hydride. A force constant is the Cartesian one between the bond's two atoms, along the bond, and not a valence one.", "intensities": "An intensity is the usual double-harmonic one, per mole of cells, for only the named directions of the field. The normal one is from the slope of the whole cell's dipole, so it includes the slab's screening, and is that for a field in the vacuum. That slope is found from the forces in fields of ±0.1 V/Å in PBEsol, and otherwise from the displacements. The in-plane one sums both directions, from PBEsol's Born charges by perturbation theory, with no dipole correction. These are rough on so few k-points, and what their sum misses zero by is taken off the slab's own heavy atoms. ", "anharmonicity": "“With anharmonicity” is an estimate for stretches of H, which takes each bond as a Morse oscillator whose exponent is from DFT's forces at ±0.06 Å, with one exponent for all of a carbon's H. It's rough for hydrogen-bonded groups."}, "known_errors": ["Against 27 measured bands of groups on oxides and nitrides, mostly as powders or films, r²SCAN+rVV10's wavenumbers (with anharmonicity for stretches of H, and otherwise harmonic) are a median 1.5% off, or 27 cm⁻¹, with 11 too high. 25 are within 6%, and the worst is 9% off. Of 24 differences of 20 cm⁻¹ or more between like bands, 19 have the right sign, and their median error is 60%. 2 more measured bands couldn't be matched with a calculated one. 1 hadn't finished, and couldn't turn the verdict. That missed our marks, which were a median of 2.5%, nine in ten within 6%, four signs in five, and differences to 50%.", "Intensities weren't checked on surfaces. In 21 measured bands of 8 small gases, r²SCAN+rVV10's are a median 18% off, and lie between 0.7 and 1.6 times the measured ones, which are themselves unsure by 10 to 20%.", "On 10 structures, letting one more shell of atoms move moved the bands above 1200 cm⁻¹ by a median of under 0.1% (at most 0.9%), and moved or split the lower ones by a median 0.7% (at most 7.4%). The former's intensities of over 10 km/mol changed by a median of under 1% (at most 87%).", "On 10 structures, a cutoff of 800 eV with finer grids (or on a metal a finer k-mesh and semicore shells) moved the bands above 1200 cm⁻¹ by a median 0.4% (at most 0.9%), and moved or split the lower ones by a median 0.2% (at most 2.1%). The former's intensities of over 10 km/mol changed by a median 3% (at most 25%).", "Wavenumbers are unscaled, and are for this one structure at rest, with its periodic images moving in phase. Overtones, Fermi resonances, line widths, temperature, other conformers and sites, and coupling to groups that are held are all left out."], "doubts": ["Some of these results are doubtful; see the notes after them."], "before_the_step": {"moving_atoms": "YSi₇H₇O₉", "modes_given": "21 of 72", "strongest_left_out_for_their_coupling": ["skeletal bend at Si on four O", "antisymmetric Y–O stretch of O on Si and Y", "symmetric Y–O stretch of O on Si and Y", "bend of OH on Y", "Y–O stretch of O on Si and Y", "torsion of OH on Si"]}, "after_the_step": {"moving_atoms": "HfYSi₇H₆O₉Cl₃", "modes_given": "20 of 81", "strongest_left_out_for_their_coupling": ["wag of OH₂ on Y", "bend of OH on Si and Y", "Y–O stretch of O on Hf and Y", "torsion of OH on Si", "Hf–Cl stretch of Cl on Hf", "rock of OH₂ on Y"]}, "difference_spectrum": {"about": "r²SCAN+rVV10's harmonic spectrum of the moving groups alone, after the step less before, for a field along the normal, with Gaussian lines 20 cm⁻¹ wide at half height. These are its largest peaks above 1150 cm⁻¹ that come from the bands given, each as the km/mol of one line of the same height. A band that only shifts makes a loss beside a gain, though one of the two can be too low or too weak to be listed. Gases aren't included. Nor are any groups that were held, whose intensities can change by as much or more, as an adsorbate screens or turns them.", "peaks": [{"per_cm": 3922, "mostly": "O–H stretch of OH on Y"}, {"per_cm": 3851, "mostly": "O–H stretch of OH on Si"}, {"per_cm": 3830, "mostly": "O–H stretch of OH on Si and Y"}, {"per_cm": 3803, "mostly": "free O–H stretch of hydrogen-bonded OH₂ on Y"}, {"per_cm": 3754, "mostly": "O–H stretch of weakly hydrogen-bonded OH on Si"}, {"per_cm": 3673, "mostly": "O–H stretch of hydrogen-bonded OH on Si"}, {"per_cm": 3632, "mostly": "O–H stretch of weakly hydrogen-bonded OH on Si and Y"}, {"per_cm": 3245, "mostly": "O–H stretch of hydrogen-bonded OH₂ on Y"}, {"per_cm": 1641, "mostly": "scissor of OH₂ on Y"}, {"per_cm": 1585, "mostly": "scissor of OH₂ on Y"}], "held_groups": "By PBEsol's forces in fields of ±0.1 V/Å, and with each bond as a local mode, the held bonds' stretches' summed normal intensity goes from 8 to 10 km/mol for 2 O–H."}, "notes": ["In PBEsol's structure after the step, bonds point up to 26° away from their directions in r²SCAN+rVV10's (most of all Hf117–Cl119), so the two methods' values are for different conformers."], "notes_on_the_results": {"doubts": ["r²SCAN+rVV10's force constants before the step are noisy, as two that should be equal differ by 0.6 eV/Å²."]}, "run_times": ["r²SCAN+rVV10 relaxation in VASP, after a rough warm-up in PBEsol, 2 runs (116 to 119 atoms): 764 to 2,559 s each on 32 vCPUs (AMD EPYC).", "r²SCAN+rVV10 force constants and dipole derivatives by finite differences in VASP, after a rough warm-up in PBEsol, 23 runs (116 to 119 atoms): 1,207 to 11,420 s each on 32 vCPUs (AMD EPYC, Intel Xeon).", "rev-vdW-DF2 relaxation in VASP, after a rough warm-up in PBEsol, 2 runs (116 to 119 atoms): 1,607 to 3,294 s each on 16 vCPUs (AMD EPYC, Intel Xeon).", "rev-vdW-DF2 force constants and dipole derivatives by finite differences in VASP, after a rough warm-up in PBEsol, 19 runs (116 to 119 atoms): 1,317 to 11,234 s each on 16 vCPUs (AMD EPYC, Intel Xeon).", "PBEsol relaxation in VASP, after a rough warm-up in PBEsol, 2 runs (116 to 119 atoms): 870 to 4,450 s each on 16 vCPUs (AMD EPYC, Intel Xeon).", "PBEsol force constants and dipole derivatives by finite differences in VASP, after a rough warm-up in PBEsol, 19 runs (116 to 119 atoms): 503 to 7,032 s each on 16 vCPUs (AMD EPYC, Intel Xeon).", "PBEsol Born charges by perturbation theory in VASP, after a rough warm-up in PBEsol, 2 runs (116 to 119 atoms): 2,707 to 6,267 s each on 16 vCPUs (AMD EPYC).", "PBEsol forces in two fields along the normal in VASP, after a rough warm-up in PBEsol, 2 runs (116 to 119 atoms): 554 to 1,968 s each on 16 vCPUs (AMD EPYC)."]}